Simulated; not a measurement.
{"formula": "Sr3AlAs3", "space_group": "Cmce", "property": "core-level shift in X-ray photoemission", "of": {"line": "Sr 3d", "reference": "strontium, in space group 225"}, "method": {"name": "r²SCAN without spin–orbit coupling, with a core electron taken out of one atom in a supercell of 84 atoms, and the valence electrons relaxed (ΔSCF). Our own script subtracts the reference crystal's result", "program": "VASP 6.6.1, with our DFT code and pydefect 0.10.1 for a charged supercell's images", "known_error": "In our tests on 31 lines of mostly covalent crystals with a gap and no oxygen or halogen, it missed the measured shifts by 0.3 eV on average, usually too high, and by about 0.9 in diamond, AlN and ZnS, while in ionic oxides most shifts were about 1 eV too high."}, "notes": ["The hole leaves the supercell charged. The screening part includes a correction of +0.20 eV for its periodic images, with the electrons' permittivity of 7.4 to 8.1 that our DFT code gives in r²SCAN.", "Counted from the valence band's top, as the known error's measurements of such crystals are too, a shift tells as much of that top as of the atom's charge. Counted from the Fermi level, as most spectra are, the line would lie higher by up to that top's real distance from the conduction band. The top is r²SCAN's, whose error differs between kinds of state, so a small shift between two crystals with unlike tops may be the functional's.", "The sites of Sr are numbered as the structure lists them, and a value without a site is the mean over its atoms.", "A positive shift is a higher binding energy than the reference's. The initial-state part is from the level's depth in the ground state, and the screening part is positive where the hole is screened less well than in the reference. Satellites, vibrations and surfaces are left out.", "The level's depth is from the crystal's own cell, and the screening part from two runs of the supercell with the same settings, with the hole and without. There the hole's atom is a species of its own, and the others may have softer PAW files.", "The reference was calculated at its measured structure.", "The remaining notes are on the crystal's structure and ground state.", "The gap in r²SCAN+rVV10 is typically 20 to 30% too narrow, by our tests."], "caution": "The crystal's structure or ground state is in some doubt; see the notes after the results.", "values": {"binding_energy_from_the_valence_band_top_eV": 133.01, "binding_energy_shift_eV": -1.19, "initial_state_part_eV": -1.93, "screening_part_eV": 0.74, "binding_energy_from_the_valence_band_top_by_site_eV": {"Sr1": 132.97, "Sr2": 133.03}, "binding_energy_shift_by_site_eV": {"Sr1": -1.23, "Sr2": -1.17}, "initial_state_part_by_site_eV": {"Sr1": -1.97, "Sr2": -1.91}, "screening_part_by_site_eV": {"Sr1": 0.74, "Sr2": 0.74}, "counted_from": "the valence band's top", "reference_counted_from": "the Fermi level"}, "structure": {"cell": {"a": 19.129, "b": 6.564, "c": 12.688}, "sites": [["Sr", "8f", 0, 0.174, 0.1512], ["Sr", "16g", 0.1769, 0.1877, 0.8687], ["Al", "8d", 0.4153, 0, 0], ["As", "8f", 0, 0.2096, 0.3976], ["As", "16g", 0.1586, 0.2042, 0.6201]], "relaxed_in": "r²SCAN+rVV10", "starting_structure": "a measured one from the Crystallography Open Database"}, "ground_state": {"method": "r²SCAN+rVV10", "program": "our DFT code", "energy_above_hull_meV_per_atom": 0, "magnetic_order": "none"}, "notes_on_the_results": {"notes": ["The remaining notes are on the crystal's structure and ground state.", "Learned potentials relaxed some other structures of this formula and put them higher, and DFT didn't calculate them, so one may still be lower."]}, "run_times": {"this_property": ["Our DFT code, r²SCAN DFPT permittivity and Born charges with their ground state (28 atoms, 45 k-points, further k-points of its own for the field's response): 5.8 min on 16 vCPUs (AMD EPYC).", "pydefect, image-charge correction: 2 s on 4 vCPUs (AMD EPYC).", "Its runs, timed or not, include those on its reference."]}}